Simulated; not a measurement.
{"material": "amorphous SiO₂/largely crystalline HfO₂ with an oxide layer of 75% B and 25% Zr", "family": "dipole layers between amorphous silica and largely crystalline hafnia", "design": {"dopant": "B", "codopant": "Zr", "share": 25}, "added_cations_1e14_per_cm2": {"B": 5.44, "Zr": 1.81}, "method": "Learned potentials made this structure. NEP89 quenched the two films, and PET-MAD relaxed them, and then, with every mass set to 25 u, melted the middle of the stack at 5000 K, held it at 3200 K for 4.5 ps, cooled it to 1400 K in 9 ps and then to 100 K, and relaxed it. r²SCAN at 500 eV (PAW, Γ point, dipole correction) then relaxed it for up to 12 steps, towards 0.12 eV/Å. Atoms tagged 0 stayed where the potentials put them, and those tagged 2 moved as one body. The undoped stacks' and crystalline oxides' values were calculated beforehand in the DFT code, with the same PAW files. A threshold shift is the vacuum step of a blank, which is the same stack with a layer of HfO₂, less this stack's.", "check_against_measurements": "This method missed its check: for six elements, differences between mean shifts were 0.32 V off, where 0.25 was allowed and predicting no change gives 0.44. That supports a large change's direction, and not its size. The other quantities are unchecked. No measured shift was compared for B. No measured shift was compared for Zr.", "limits": "There is no silicon channel, gate metal or fixed charge, and the layer was put at the interface by hand. The potentials have no explicit long-range electrostatics. PET-MAD's energies favour large dipoles more than r²SCAN's do, so it probably exaggerates differences between layers. The slab's free faces can set its gap. The melt's height is fixed by an assumed volume for each oxide, which the added thickness mostly repeats.", "note": "This is one small glass. Its step scatters from glass to glass by 0.6 to 1.2 V, depending on the layer, so only the mean of many is a prediction. A state's shares are as the DFT code divides it among the atoms, and another division would give other shares.", "zero_of_the_shifts": "The blank only adds HfO₂ to HfO₂, which should shift nothing, yet its vacuum step lies 0.26 ± 0.05 V from that of the stack with no layer, for an unknown cause. So the zero of these shifts is unsure by about that much, and those from the blank were mostly more negative than the measured ones. This layer's mean shift is negative from the blank and positive from the stack with no layer, so the calculation doesn't show which way it moves a threshold.", "threshold_shift_of_all_cells_V": {"mean": -0.006, "standard_error": 0.083, "cells": 126, "mean_from_the_stack_with_no_layer": 0.252}, "r2SCAN": {"vacuum_step_hafnia_less_silica_eV": 1.08, "slab_gap_eV": 3.044, "highest_filled_state_shares": {"O": 0.96, "Si": 0.0, "Hf": 0.04, "Zr": 0.0, "B": 0.0}, "lowest_empty_state_shares": {"O": 0.68, "Si": 0.32, "Hf": 0.0, "Zr": 0.0, "B": 0.0}, "threshold_shift_V": -1.828, "largest_force_left_eV_per_angstrom": 0.866, "dopants": {"B": {"effective_coordination_number": 2.98, "oxygen_bond_angstrom": 1.364, "share_of_its_oxygens_on_Si": 0.31, "share_of_its_oxygens_on_Hf": 0.44}, "Zr": {"effective_coordination_number": 4.41, "oxygen_bond_angstrom": 2.022, "share_of_its_oxygens_on_Si": 0.1, "share_of_its_oxygens_on_Hf": 0.7}}, "Si_O_Si_bridges": 42, "oxygens_on_one_Si": 11, "O_O_bonds": 0}, "structure_from_the_learned_potentials": {"cell_angstrom": [10.5, 10.5, 29.0], "elements": "O Si Si O Si Si O O O O O O O O Si Si O Si O O Si O Si O O O O O O O O O Si Si Si Si O Si O O O O O O O O O Si Si Si O O Si O Si Si Si O O Si O Si O O O O O O O O Si O O O O Hf O Hf Hf O O Hf O O Hf O O O O O O O O O Hf O O O O Hf Hf O Hf Hf Hf O O Hf O Hf O O Hf Hf Hf O Hf O Hf Hf O Hf O O O O O O O O O O O O Hf O O Hf O O Hf Hf O O Zr O B O O B O O O B Zr O O B O O B O B O O", "tags": "001111010100100111101010100001111000001110011111100001000101111000001001212112212111211222221112121212211222212222211212111111122121111222211212111111111111111111111", "positions_angstrom": [[3.792, 8.636, 7.876], [7.759, 6.128, 6.143], [8.737, 0.868, 8.881], [6.983, 9.253, 11.678], [10.205, 8.866, 8.895], [1.672, 9.711, 11.092], [2.529, 9.743, 5.947], [4.253, 5.286, 12.372], [0.84, 8.974, 7.75], [9.673, 7.377, 9.174], [9.82, 1.981, 8.279], [0.315, 0.647, 6.259], [0.3, 9.594, 10.204], [5.934, 2.507, 5.853], [5.158, 8.145, 8.618], [7.181, 0.339, 11.527], [8.857, 3.005, 11.58], [3.16, 0.973, 9.346], [1.992, 2.149, 15.243], [5.305, 6.587, 8.235], [9.945, 3.244, 12.782], [7.894, 6.068, 7.754], [5.818, 5.417, 12.846], [7.062, 10.428, 5.807], [6.836, 3.126, 9.748], [6.581, 5.103, 5.695], [7.075, 1.338, 8.005], [5.059, 8.904, 5.57], [7.426, 7.683, 5.734], [5.154, 8.24, 10.218], [4.494, 8.514, 12.739], [5.909, 0.913, 10.673], [7.762, 3.946, 10.867], [0.003, 4.905, 6.282], [1.467, 10.311, 7.032], [2.9, 5.617, 6.076], [6.392, 8.9, 7.875], [5.436, 4.038, 6.16], [3.179, 2.307, 13.171], [6.379, 6.824, 12.224], [8.372, 0.743, 10.425], [0.161, 3.307, 6.129], [8.515, 2.015, 5.956], [6.743, 4.374, 12.022], [1.524, 0.48, 12.08], [0.907, 3.051, 12.066], [2.838, 2.102, 10.481], [7.244, 0.379, 14.571], [5.985, 1.819, 9.338], [7.073, 1.446, 6.387], [10.377, 5.223, 7.881], [4.625, 1.343, 8.584], [3.629, 8.592, 6.24], [8.599, 5.069, 10.021], [6.535, 8.962, 6.236], [9.963, 1.967, 6.659], [4.356, 5.309, 8.5], [4.222, 4.917, 10.043], [9.2, 5.596, 5.561], [2.125, 1.999, 11.986], [2.966, 10.053, 10.14], [5.74, 8.21, 11.745], [9.022, 9.89, 8.334], [1.372, 5.433, 5.608], [4.016, 4.548, 5.489], [2.956, 5.472, 7.702], [5.168, 4.098, 7.776], [2.117, 0.875, 8.106], [8.675, 10.181, 14.922], [3.246, 7.139, 5.669], [9.157, 5.873, 8.734], [7.322, 0.922, 12.998], [4.37, 7.475, 23.511], [10.199, 2.794, 17.141], [0.873, 10.29, 23.466], [6.073, 7.788, 19.192], [4.452, 8.871, 19.929], [0.872, 3.67, 21.976], [4.373, 8.921, 21.989], [9.837, 2.22, 14.035], [6.124, 5.085, 21.494], [9.749, 2.825, 19.259], [4.432, 0.737, 16.515], [1.951, 6.629, 19.087], [4.372, 3.669, 21.978], [0.856, 10.118, 14.921], [9.106, 8.181, 17.723], [6.124, 10.335, 21.504], [0.872, 5.035, 23.451], [7.87, 10.289, 23.465], [7.874, 5.036, 23.451], [2.622, 5.084, 21.495], [6.05, 9.662, 18.058], [1.034, 7.895, 15.256], [2.604, 8.407, 19.19], [7.87, 2.231, 23.507], [6.104, 9.776, 14.825], [7.87, 7.476, 23.509], [4.434, 7.562, 15.025], [6.121, 6.331, 23.081], [4.933, 5.796, 16.177], [4.37, 2.229, 23.509], [0.872, 8.923, 21.991], [0.238, 1.442, 15.601], [5.477, 2.373, 16.515], [2.623, 2.555, 21.694], [9.622, 7.808, 21.699], [7.872, 8.922, 21.99], [9.621, 10.335, 21.509], [6.468, 0.526, 19.472], [6.121, 7.808, 21.698], [2.621, 10.336, 21.506], [9.621, 6.33, 23.081], [9.62, 1.088, 23.09], [2.622, 6.331, 23.081], [0.825, 9.046, 19.812], [9.788, 8.921, 15.939], [0.872, 2.232, 23.506], [9.683, 10.063, 19.183], [6.121, 1.084, 23.088], [4.331, 3.78, 19.886], [8.178, 6.487, 17.294], [1.583, 6.335, 13.117], [7.712, 9.126, 19.895], [0.24, 1.208, 19.474], [8.266, 1.11, 19.12], [0.517, 4.659, 15.888], [9.621, 2.556, 21.695], [4.376, 10.287, 23.463], [6.217, 4.514, 17.166], [4.373, 5.035, 23.451], [7.89, 3.63, 19.875], [9.377, 4.896, 17.624], [6.171, 7.292, 17.032], [6.132, 4.488, 19.274], [9.623, 5.084, 21.493], [6.12, 2.556, 21.695], [7.871, 3.67, 21.976], [2.622, 7.81, 21.699], [3.217, 8.741, 17.376], [4.89, 9.359, 16.426], [2.622, 1.086, 23.089], [10.206, 10.473, 17.179], [0.872, 7.476, 23.51], [2.746, 4.884, 19.147], [2.941, 9.2, 14.332], [3.682, 5.508, 11.161], [5.816, 2.171, 18.53], [1.715, 8.34, 11.909], [1.69, 9.043, 14.828], [4.175, 3.124, 15.174], [4.825, 6.221, 19.216], [7.017, 1.68, 15.52], [3.118, 2.532, 14.555], [0.175, 6.006, 14.501], [3.431, 5.016, 17.2], [2.65, 6.374, 10.992], [1.978, 6.997, 12.03], [9.063, 6.953, 15.403], [5.853, 5.292, 14.435], [3.984, 8.341, 14.004], [0.958, 3.841, 19.701], [10.21, 4.157, 16.844], [9.739, 4.758, 13.296], [7.426, 6.256, 19.138]]}, "structure_after_r2SCAN": {"cell_angstrom": [10.5, 10.5, 29.0], "elements": "O Si Si O Si Si O O O O O O O O Si Si O Si O O Si O Si O O O O O O O O O Si Si Si Si O Si O O O O O O O O O Si Si Si O O Si O Si Si Si O O Si O Si O O O O O O O O Si O O O O Hf O Hf Hf O O Hf O O Hf O O O O O O O O O Hf O O O O Hf Hf O Hf Hf Hf O O Hf O Hf O O Hf Hf Hf O Hf O Hf Hf O Hf O O O O O O O O O O O O Hf O O Hf O O Hf Hf O O Zr O B O O B O O O B Zr O O B O O B O B O O", "tags": "001111010100100111101010100001111000001110011111100001000101111000001001212112212111211222221112121212211222212222211212111111122121111222211212111111111111111111111", "positions_angstrom": [[3.792, 8.636, 7.876], [7.759, 6.128, 6.143], [8.75, 0.875, 8.869], [7.164, 9.366, 11.708], [10.205, 8.868, 8.893], [1.677, 9.894, 11.047], [2.529, 9.743, 5.947], [4.397, 5.5, 12.343], [0.84, 8.974, 7.75], [9.675, 7.381, 9.15], [9.82, 1.981, 8.279], [0.315, 0.647, 6.259], [0.319, 9.585, 10.187], [5.934, 2.507, 5.853], [5.158, 8.145, 8.618], [7.264, 0.451, 11.511], [8.962, 3.155, 11.541], [3.169, 1.046, 9.293], [2.41, 2.486, 14.843], [5.305, 6.587, 8.235], [10.089, 3.573, 12.653], [7.894, 6.068, 7.754], [5.948, 5.581, 12.863], [7.062, 10.428, 5.807], [6.83, 3.142, 9.781], [6.581, 5.103, 5.695], [7.075, 1.338, 8.005], [5.059, 8.904, 5.57], [7.426, 7.683, 5.734], [5.295, 8.344, 10.196], [4.729, 8.667, 12.737], [5.956, 0.873, 10.621], [7.766, 3.996, 10.89], [0.003, 4.905, 6.282], [1.467, 10.311, 7.032], [2.9, 5.617, 6.076], [6.392, 8.9, 7.875], [5.436, 4.038, 6.16], [3.37, 2.401, 12.678], [6.559, 6.91, 12.106], [8.445, 0.844, 10.408], [0.161, 3.307, 6.129], [8.515, 2.015, 5.956], [6.786, 4.435, 12.064], [1.39, 0.774, 11.827], [1.017, 3.398, 11.866], [2.759, 2.312, 10.189], [7.326, 0.874, 14.462], [5.985, 1.834, 9.342], [7.073, 1.446, 6.387], [10.377, 5.223, 7.881], [4.625, 1.343, 8.584], [3.629, 8.592, 6.24], [8.556, 5.123, 10.007], [6.535, 8.962, 6.236], [9.963, 1.967, 6.659], [4.356, 5.309, 8.5], [4.232, 4.953, 10.048], [9.2, 5.596, 5.561], [2.116, 2.242, 11.702], [3.018, 10.178, 10.153], [5.92, 8.319, 11.713], [9.016, 9.89, 8.334], [1.372, 5.433, 5.608], [4.016, 4.548, 5.489], [2.956, 5.472, 7.702], [5.168, 4.098, 7.776], [2.117, 0.875, 8.106], [8.635, 10.466, 14.785], [3.246, 7.139, 5.669], [9.157, 5.873, 8.734], [7.436, 1.251, 12.848], [4.898, 8.012, 23.136], [10.74, 3.25, 16.864], [1.401, 10.826, 23.092], [6.658, 8.459, 18.8], [4.913, 9.223, 19.55], [1.4, 4.206, 21.602], [4.901, 9.458, 21.614], [10.073, 2.592, 13.933], [6.652, 5.621, 21.12], [10.277, 3.256, 18.954], [4.543, 1.664, 16.629], [2.573, 6.955, 18.417], [4.9, 4.205, 21.604], [1.056, 10.511, 14.522], [9.696, 8.644, 17.474], [6.652, 10.871, 21.13], [1.4, 5.571, 23.076], [8.398, 10.825, 23.091], [8.402, 5.572, 23.077], [3.15, 5.62, 21.121], [6.376, 10.435, 17.808], [1.284, 8.297, 14.904], [3.05, 8.76, 18.884], [8.398, 2.768, 23.132], [6.005, 10.465, 14.648], [8.398, 8.012, 23.135], [4.734, 8.06, 15.107], [6.649, 6.868, 22.706], [5.526, 6.529, 16.27], [4.898, 2.766, 23.135], [1.4, 9.459, 21.617], [0.674, 1.867, 15.377], [5.659, 3.225, 16.187], [3.151, 3.091, 21.319], [10.15, 8.345, 21.325], [8.4, 9.459, 21.615], [10.149, 10.871, 21.135], [6.992, 1.296, 19.141], [6.649, 8.344, 21.324], [3.149, 10.872, 21.132], [10.149, 6.866, 22.707], [10.148, 1.624, 22.716], [3.15, 6.867, 22.706], [1.3, 9.436, 19.469], [10.017, 9.36, 15.619], [1.4, 2.768, 23.131], [10.185, 10.509, 18.817], [6.649, 1.62, 22.713], [4.902, 4.383, 19.568], [8.728, 6.88, 17.144], [1.896, 6.494, 12.946], [8.226, 9.71, 19.497], [0.793, 1.637, 19.068], [8.823, 1.652, 18.752], [1.014, 5.098, 15.592], [10.149, 3.092, 21.321], [4.904, 10.824, 23.088], [7.13, 5.302, 16.878], [4.901, 5.571, 23.077], [8.429, 4.142, 19.525], [10.034, 5.354, 17.466], [6.934, 8.001, 16.784], [6.727, 5.04, 18.934], [10.151, 5.62, 21.119], [6.648, 3.092, 21.32], [8.399, 4.207, 21.602], [3.15, 8.346, 21.324], [3.392, 9.431, 17.147], [4.984, 10.336, 16.361], [3.15, 1.622, 22.714], [10.55, 10.953, 16.794], [1.4, 8.012, 23.136], [3.247, 5.192, 18.773], [3.25, 9.646, 14.243], [3.85, 5.715, 11.133], [6.41, 2.931, 18.172], [1.87, 8.596, 11.95], [1.933, 9.456, 14.534], [4.64, 3.25, 14.427], [5.356, 6.794, 18.408], [7.189, 2.221, 15.331], [3.488, 2.729, 14.028], [0.415, 6.375, 14.252], [4.373, 4.89, 16.899], [2.974, 6.744, 10.885], [2.262, 7.277, 11.944], [9.378, 7.351, 15.179], [6.054, 5.636, 14.445], [4.294, 8.739, 14.038], [1.525, 4.273, 19.356], [10.766, 4.61, 16.61], [9.887, 5.11, 13.087], [7.935, 6.859, 18.976]]}, "run_times": ["melt and quench of 2 cells with the learned potential PET-MAD, 64 runs (165 atoms): 2,003 to 8,393 s each on 4 vCPUs (AMD EPYC, Intel Xeon).", "r²SCAN relaxation, 128 runs (165 atoms): 113 to 844 s each on 16 vCPUs (AMD EPYC, Intel Xeon).", "HSE06 single point, 4 runs (165 atoms): 447 to 680 s each on 16 vCPUs (AMD EPYC, Intel Xeon)."]}